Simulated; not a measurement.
{"property": "binding energies and charge levels of a defect pair", "host": "rutile GeO₂", "formula": "GeO2", "space_group": "P4_2/mnm", "defect": "Si on a site of Ge next to a vacancy of Ge", "symbol": "Si_Ge–v_Ge", "method": "The defects' values and the gaps are calculated by DFT, and not measured. The main ones are the hybrid HSE06's, with PBE0's and r²SCAN's beside them where those were obtained. The program is the DFT code (and for some runs version 0.2.0), a plane-wave PAW code, at 420 eV, with one mean-value k-point in each supercell. In every functional the cell is held at r²SCAN's lattice, and the host's sites and the distances between them are r²SCAN's. At each charge r²SCAN relaxed many starts in the small cell (sites, bonds made or broken, spins and random moves), and the best of those in the main cell. HSE06 then relaxed the best few at the charges that might be stable, with further starts where a carrier might settle on one atom. PBE0, whose gap is wider, relaxed HSE06's lowest states again. Charged cells have Kumagai and Oba's correction (Phys. Rev. B 89, 195205), by our own code, with the static permittivity. Band edges are the perfect crystal's in the same functional, a hybrid's from a coarse mesh plus r²SCAN's change to a fine one, and they aren't shifted to the measured gap. As a check of the size, r²SCAN's lowest structures were relaxed again in the large cell. There is no spin–orbit coupling, dispersion term or vibrational energy. Each run's spin is collinear and fixed. Open shells with no net spin were tried only on dangling bonds in a covalent crystal, or where some moments had turned over by themselves. Holes on separate anions were mostly tried only with parallel spins, so their net spin is undecided.", "known_error": "Against 60 measured levels of pairs, most of them in Si and none a deep one in an oxide, this method's HSE06 missed by 0.09 eV on average and by at most 0.42, so close levels or spins may be in the wrong order, and 14 of the 60 came out metastable or at or beyond a band's edge. Against 18 measured binding energies HSE06 missed by 0.21 eV on average and by at most 0.74, nearly always binding too strongly. Other functionals' values weren't checked against measurements. Levels in wide-gap oxides and nitrides are probably less sure, since they move with the share of exact exchange. The large cell moved about 95% of r²SCAN's levels and bindings by 0.09 eV or less, though it tends to move a layered host's further. Searching 61 defects again, with three times the random moves, found a lower state in HSE06 for 5 of them, by 0.2 to 0.5 eV, and at 7 of 183 stable charges.", "definitions": "The two parts are nearest neighbours of their kinds of site, and an interstitial lies beside its partner or on an atom beside it. A binding energy is the separate parts' energy less the pair's, so it's positive where they attract. At a fixed charge the parts share it in the cheapest way that their counted states allow, which may leave a hole (h⁺) or an electron (e⁻) to the crystal. At a given Fermi level each has its own stable charge, and electrons come and go at that level. A neutral defect is the lowest of its neutral state and its charged ones with their carriers given to the crystal, at the band's edge or self-trapped. Each charge has the lowest sites, shape and spin that were found for it, so a level may join states on unlike sites. Levels are thermodynamic. Stable charges, structures and unlabelled values are HSE06's. A level at or just beyond an edge is of a localised state, and may lie inside the real gap, above all where HSE06's is too narrow. Another functional's values are for the same charges, from its own valence band, and may lie outside its own gap. They're left out where no such state was obtained in it, or its lowest isn't counted. A state isn't counted if a carrier has over 30% of its weight spread on the far half of the atoms, so shallow, hydrogen-like levels are missing, and such a donor or acceptor shows as charged across the gap. Nor is one in which the host breaks down at an extreme charge, by joining its anions with more holes than the parts bring or by further atoms leaving their sites, though most that have a milder charge's shape do count, as do most pairs with v_O at +2. Such states weren't searched in full. A state's energy is its cell's less the perfect cell's, with its electrons exchanged at the valence band's top and no reservoir for its atoms. Its nearest atoms are in Å from its middle. An atom's moment is the spin in its share of the cell, which can be a neighbour's dangling bond's. A small v is a vacancy.", "notes_with_values_in_HSE06_unless_they_name_another_method": ["Some of these results are doubtful; see the notes after them."], "band_gap_eV": {"HSE06": 3.74, "PBE0": 4.47, "r2SCAN": 2.52}, "binding_energies": {"at_fixed_charge": [{"reaction": "Si_Ge(0) + v_Ge(0) + 2 h⁺ → Si_Ge–v_Ge(+2)", "doubt": "Undecided, since in HSE06 it would move by -1.9 eV with the rearranged states that aren't counted.", "binding_eV": {"HSE06": 0.16}}, {"reaction": "Si_Ge(0) + v_Ge(0) → Si_Ge–v_Ge(0)", "binding_eV": {"HSE06": -0.06, "PBE0": -0.05, "r2SCAN": -0.09}}, {"reaction": "Si_Ge(0) + v_Ge(-2) → Si_Ge–v_Ge(-2)", "binding_eV": {"HSE06": 0.19, "PBE0": 0.19, "r2SCAN": 0.23, "r2SCAN_in_the_large_cell": 0.19}}, {"reaction": "Si_Ge(0) + v_Ge(-3) → Si_Ge–v_Ge(-3)", "binding_eV": {"HSE06": 0.31, "PBE0": 0.31, "r2SCAN": 0.18, "r2SCAN_in_the_large_cell": 0.11}}, {"reaction": "Si_Ge(0) + v_Ge(-4) → Si_Ge–v_Ge(-4)", "binding_eV": {"HSE06": 0.22, "PBE0": 0.22, "r2SCAN": 0.22, "r2SCAN_in_the_large_cell": 0.13}}], "by_fermi_level_in_HSE06": [{"fermi_level": "the valence band's top", "reaction": "Si_Ge(0) + v_Ge(0) → Si_Ge–v_Ge(+2) + 2 e⁻", "doubt": "Undecided, since in HSE06 it would move by -0.7 eV with the rearranged states that aren't counted.", "binding_eV": {"HSE06": 0.16}}, {"fermi_level": "mid-gap", "reaction": "Si_Ge(0) + v_Ge(-3) → Si_Ge–v_Ge(-3)", "binding_eV": {"HSE06": 0.31}}, {"fermi_level": "the conduction band's bottom", "reaction": "Si_Ge(0) + v_Ge(-4) → Si_Ge–v_Ge(-4)", "binding_eV": {"HSE06": 0.22}}], "between_neutral_defects_in_HSE06": {"binding_eV": {"HSE06": -0.06}, "with_their_carriers_in_the_crystal": []}, "further_apart_in_r2SCAN": {"charge": -4, "about": "Some pairings beyond nearest neighbours, on the nearest pair's kinds of site, each relaxed once at its spin, with no search. A negative energy means that it's bound more strongly.", "pairings": [{"sites_apart_Å": 4.41, "energy_above_the_nearest_pair_eV": {"r2SCAN": 0.23}}]}}, "stable_charges_in_HSE06": [2, 0, -2, -3, -4], "charge_transition_levels": [{"transition": "(+2/0)", "above_valence_band_eV": {"HSE06": 0.11, "PBE0": 0.5, "r2SCAN": -0.48, "r2SCAN_in_the_large_cell": -0.39}, "below_conduction_band_in_HSE06_eV": 3.63}, {"transition": "(0/-2)", "above_valence_band_eV": {"HSE06": 1.61, "PBE0": 2.0, "r2SCAN": 0.52, "r2SCAN_in_the_large_cell": 0.5}, "below_conduction_band_in_HSE06_eV": 2.13}, {"transition": "(-2/-3)", "above_valence_band_eV": {"HSE06": 1.71, "PBE0": 2.1, "r2SCAN": 0.95, "r2SCAN_in_the_large_cell": 0.98}, "below_conduction_band_in_HSE06_eV": 2.03}, {"transition": "(-3/-4)", "above_valence_band_eV": {"HSE06": 2.12, "PBE0": 2.51, "r2SCAN": 1.28, "r2SCAN_in_the_large_cell": 1.32}, "below_conduction_band_in_HSE06_eV": 1.62}], "levels_of_metastable_charges_between": [{"transition": "(+2/+1)", "above_valence_band_eV": {"HSE06": 0.35, "r2SCAN": -0.47}, "below_conduction_band_in_HSE06_eV": 3.39}, {"transition": "(0/-1)", "above_valence_band_eV": {"HSE06": 1.71, "r2SCAN": 0.5}, "below_conduction_band_in_HSE06_eV": 2.03}, {"transition": "(-1/-2)", "above_valence_band_eV": {"HSE06": 1.51, "r2SCAN": 0.54}, "below_conduction_band_in_HSE06_eV": 2.23}], "parts_alone": {"Si_Ge": {"stable_charges_in_HSE06": [0], "charge_transition_levels": []}, "v_Ge": {"stable_charges_in_HSE06": [0, -1, -2, -3, -4], "charge_transition_levels": [{"transition": "(0/-1)", "above_valence_band_eV": {"HSE06": 1.7, "PBE0": 2.09, "r2SCAN": 0.78}, "below_conduction_band_in_HSE06_eV": 2.04}, {"transition": "(-1/-2)", "above_valence_band_eV": {"HSE06": 1.76, "PBE0": 2.14, "r2SCAN": 0.58, "r2SCAN_in_the_large_cell": 0.57}, "below_conduction_band_in_HSE06_eV": 1.98}, {"transition": "(-2/-3)", "above_valence_band_eV": {"HSE06": 1.83, "PBE0": 2.23, "r2SCAN": 0.9, "r2SCAN_in_the_large_cell": 0.9}, "below_conduction_band_in_HSE06_eV": 1.91}, {"transition": "(-3/-4)", "above_valence_band_eV": {"HSE06": 2.03, "PBE0": 2.42, "r2SCAN": 1.32, "r2SCAN_in_the_large_cell": 1.34}, "below_conduction_band_in_HSE06_eV": 1.71}]}}, "states": [{"method": "HSE06", "charge": 2, "stable_for_fermi_levels_eV": [0.0, 0.11], "net_spin_μB": 6, "structure": "One Si lies on a 6-fold site of Ge, with 6 O at 1.77 to 1.83 Å. A 6-fold site of Ge is empty, 3.52 Å from the Si. Its largest moments, in μB, are 0.92 on O, 0.92 on O, 0.91 on O, 0.90 on O, 0.90 on O and 0.85 on O.", "energy_eV": {"HSE06": 7964.274}, "of_which_Kumagai_Oba_correction_eV": -0.035, "nearest_atoms": ["Si -1.13 -1.14 -0.72", "O -2.38 -2.39 -0.72", "O -0.22 -1.86 0.63", "O -1.90 -0.24 -2.07", "O -0.27 -1.93 -2.08", "O -1.94 -0.28 0.64", "O 0.04 0.26 -0.85", "O -0.11 2.57 0.71", "O 2.38 -0.30 0.72", "O 2.09 1.92 -0.79", "O 0.13 0.36 2.23", "O 2.13 1.93 2.25"], "next_state_found": {"method": "HSE06", "higher_by_eV": {"HSE06": 0.02}, "net_spin_μB": 4, "structure": "One Si lies on a 6-fold site of Ge, with 6 O at 1.77 to 1.83 Å. A 6-fold site of Ge is empty, 3.52 Å from the Si. Its largest moments, in μB, are 0.92 on O, 0.90 on O, 0.90 on O, -0.89 on O, 0.89 on O and 0.85 on O. With opposed moments it may be a broken-symmetry stand-in, in which case the true spin state and the gaps to other spins may differ."}}, {"method": "HSE06", "charge": 1, "stable_for_fermi_levels_eV": null, "net_spin_μB": 5, "structure": "One Si lies on a 6-fold site of Ge, with 6 O at 1.77 to 1.81 Å. A 6-fold site of Ge is empty, 3.52 Å from the Si. Its largest moments, in μB, are 0.90 on O, 0.90 on O, 0.89 on O, 0.88 on O, 0.84 on O and 0.12 on O.", "energy_eV": {"HSE06": 7964.623}, "of_which_Kumagai_Oba_correction_eV": -0.158}, {"method": "HSE06", "charge": 0, "stable_for_fermi_levels_eV": [0.11, 1.61], "net_spin_μB": 0, "structure": "One O lies between the sites, with 2 O at 1.42 to 1.43 Å. One Si lies on a 6-fold site of Ge, with 6 O at 1.66 to 1.89 Å. A 6-fold site of Ge is empty, 1.09 Å from the O and 3.38 Å from the Si. A 3-fold site of O is empty, 1.50 Å from the O and 5.18 Å from the Si. The two empty sites are 1.91 Å apart. Those two atoms are 4.10 Å apart.", "energy_eV": {"HSE06": 7964.487}, "of_which_Kumagai_Oba_correction_eV": 0, "nearest_atoms": ["O -0.11 -1.02 -0.35", "Si 1.93 2.25 1.04", "O 0.65 -0.87 0.85", "O 0.67 -0.85 -1.53", "O 1.18 1.51 -0.24", "O 1.13 1.42 2.42", "O 2.82 3.13 -0.27", "O 2.78 3.08 2.42", "O 0.65 3.61 1.10", "O 3.30 0.95 1.08", "O -1.22 0.88 1.14", "O -1.20 0.90 -1.84", "Ge -2.53 -2.22 1.24", "Ge -2.53 -2.22 -1.93", "O -3.11 -2.80 -0.35", "O 1.21 -3.14 -0.35"], "next_state_found": {"method": "HSE06", "higher_by_eV": {"HSE06": 0.12}, "net_spin_μB": 2, "structure": "One O lies between the sites, with 1 O at 1.22 Å. One Si lies on a 6-fold site of Ge, with 5 O at 1.68 to 1.79 Å. A 6-fold site of Ge is empty, 1.04 Å from the O and 3.68 Å from the Si. A 3-fold site of O is empty, 1.39 Å from the O and 4.14 Å from the Si. The two empty sites are 1.91 Å apart. Those two atoms are 3.04 Å apart. Its largest moments, in μB, are 1.06 on O, 0.58 on O and 0.20 on O."}}, {"method": "HSE06", "charge": -1, "stable_for_fermi_levels_eV": null, "net_spin_μB": 1, "structure": "One O lies between the sites, with 1 O at 1.29 Å and 1 Ge at 2.14 Å. One Si lies on a 6-fold site of Ge, with 6 O at 1.71 to 2.23 Å. A 6-fold site of Ge is empty, 1.57 Å from the O and 3.62 Å from the Si. A 3-fold site of O is empty, 1.12 Å from the O and 4.08 Å from the Si. The two empty sites are 1.91 Å apart. Those two atoms are 3.04 Å apart. Its largest moments, in μB, are 0.56 on O and 0.36 on O.", "energy_eV": {"HSE06": 7966.195}, "of_which_Kumagai_Oba_correction_eV": 0.483}, {"method": "HSE06", "charge": -2, "stable_for_fermi_levels_eV": [1.61, 1.71], "net_spin_μB": 2, "structure": "One Si lies on a 6-fold site of Ge, with 6 O at 1.76 to 1.81 Å. A 6-fold site of Ge is empty, 3.51 Å from the Si. Its largest moments, in μB, are 0.88 on O, 0.85 on O and 0.11 on O.", "energy_eV": {"HSE06": 7967.703}, "of_which_Kumagai_Oba_correction_eV": 1.135, "nearest_atoms": ["Si 1.14 -1.13 0.71", "O 1.90 -0.25 -0.61", "O 2.39 -2.39 0.73", "O 0.28 -1.95 -0.63", "O -0.23 0.03 0.87", "O 0.24 -1.90 2.07", "O 1.96 -0.28 2.09", "O -2.02 2.02 0.79", "O -0.24 0.21 -2.21", "O -2.57 -0.26 -0.73", "O 0.29 2.52 -0.69", "O -1.96 2.14 -2.27"], "next_state_found": {"method": "HSE06", "higher_by_eV": {"HSE06": 0.04}, "net_spin_μB": 2, "structure": "One Si lies on a 6-fold site of Ge, with 6 O at 1.64 to 1.87 Å. A 6-fold site of Ge is empty, 2.86 Å from the Si. Its largest moments, in μB, are 0.89 on O and 0.85 on O."}}, {"method": "HSE06", "charge": -3, "stable_for_fermi_levels_eV": [1.71, 2.12], "net_spin_μB": 1, "structure": "One Si lies on a 6-fold site of Ge, with 6 O at 1.76 to 1.81 Å. A 6-fold site of Ge is empty, 3.52 Å from the Si. Its largest moments, in μB, are 0.85 on O and 0.12 on O.", "energy_eV": {"HSE06": 7969.413}, "of_which_Kumagai_Oba_correction_eV": 1.985, "nearest_atoms": ["Si -1.14 -1.13 -0.71", "O -1.90 -0.25 0.61", "O -2.39 -2.40 -0.72", "O -0.28 -1.95 0.63", "O -0.24 -1.90 -2.07", "O 0.23 0.03 -0.88", "O -1.95 -0.28 -2.09", "O 2.02 2.02 -0.80", "O 0.23 0.21 2.21", "O -0.28 2.53 0.69", "O 2.05 2.05 2.24", "O 2.56 -0.29 0.71"], "next_state_found": {"method": "HSE06", "higher_by_eV": {"HSE06": 0.1}, "net_spin_μB": 1, "structure": "One Si lies on a 6-fold site of Ge, with 6 O at 1.64 to 1.87 Å. A 6-fold site of Ge is empty, 2.86 Å from the Si. Its largest moments, in μB, are 0.85 on O."}}, {"method": "HSE06", "charge": -4, "stable_for_fermi_levels_eV": [2.12, 3.74], "net_spin_μB": 0, "structure": "One Si lies on a 6-fold site of Ge, with 6 O at 1.65 to 1.94 Å. A 6-fold site of Ge is empty, 3.37 Å from the Si.", "energy_eV": {"HSE06": 7971.533}, "of_which_Kumagai_Oba_correction_eV": 3.189, "nearest_atoms": ["Si -1.08 -1.08 -0.73", "O 0.09 0.09 -0.82", "O -1.99 -0.32 0.64", "O -0.32 -1.99 0.64", "O -2.03 -0.34 -2.10", "O -0.34 -2.03 -2.10", "O -2.45 -2.45 -0.71", "O 1.97 1.97 -0.79", "O 0.16 0.16 2.24", "O 2.00 2.00 2.25", "O -0.34 2.50 0.72", "O 2.50 -0.34 0.72"], "next_state_found": {"method": "HSE06", "higher_by_eV": {"HSE06": 0.11}, "net_spin_μB": 0, "structure": "One Si lies on a 6-fold site of Ge, with 6 O at 1.65 to 1.92 Å. A 6-fold site of Ge is empty, 2.73 Å from the Si."}}], "search": {"charges_tried": [-6, -5, -4, -3, -2, -1, 0, 1, 2], "r2SCAN_relaxations_in_the_small_cell": 520, "r2SCAN_relaxations_in_the_main_cell": 60, "HSE06_relaxations": 65}, "host_crystal": {"lattice": "relaxed in r²SCAN", "primitive_cell_Å": ["0.0000 0.0000 2.8698", "4.4105 0.0000 0.0000", "0.0000 4.4105 0.0000"], "atoms_Å": ["Ge 0.0000 0.0000 0.0000", "Ge 2.2052 2.2052 1.4349", "O 1.3496 1.3496 0.0000", "O 3.0609 3.0609 0.0000", "O 0.8556 3.5549 1.4349", "O 3.5549 0.8556 1.4349"], "static_permittivity_in_r2SCAN_xx_yy_zz": [14.1, 14.1, 10.4], "supercells": {"small": {"atoms": 84, "nearest_image_Å": 9.7}, "main": {"atoms": 144, "nearest_image_Å": 12.3, "matrix": [[3, 0, 2], [-3, 2, 0], [-3, 0, 2]], "k_point": [0.23, -0.23, 0.25]}, "large": {"atoms": 360, "nearest_image_Å": 16.4}}}, "notes_on_the_results": {"notes_with_values_in_HSE06_unless_they_name_another_method": ["Si_Ge–v_Ge(+2) is metastable: in r²SCAN the same atoms are 1.08 eV lower as another defect, which isn't counted and wasn't itself searched. There: One O lies 0.91 Å from a 6-fold site of Ge, with 2 O at 1.38 to 1.40 Å. One Si lies 0.32 Å from a 6-fold site of Ge, with 5 O at 1.66 to 1.77 Å. A 3-fold site of O is empty, 1.72 Å from the O and 2.23 Å from the Si. Those two atoms are 3.19 Å apart.", "Si_Ge–v_Ge(+2) has another spin within 0.1 eV, so its spin is undecided.", "Si_Ge–v_Ge(0) has more of the host's atoms off their sites than at -4, so its further carriers may be held by the rearranged host as much as by the defect.", "Si_Ge–v_Ge(-4) has a charge correction of 3.2 eV, so its energy is less sure.", "Si_Ge–v_Ge(-4) fits a point charge poorly, so its correction may be off by 0.2 eV, by a rough estimate.", "In r²SCAN, at some Fermi levels, the atoms of Si_Ge–v_Ge are lower as another defect of charge +1, which isn't counted. There: One O lies 0.92 Å from a 6-fold site of Ge, with 2 O at 1.36 to 1.37 Å. One Si lies on a 6-fold site of Ge, with 6 O at 1.72 to 2.02 Å. A 3-fold site of O is empty, 1.59 Å from the O and 4.10 Å from the Si. Those two atoms are 2.97 Å apart. Its largest moments, in μB, are 0.35 on O, 0.25 on O and 0.24 on O.", "Si_Ge–v_Ge(+1) has a state in which atoms of the host have joined or left their sites to take the further holes, which isn't counted. It would lie under the less positive charges for a Fermi level below 1.44 eV.", "v_Ge(0) is metastable: in r²SCAN the same atoms are 0.27 eV lower as another defect, which isn't counted and wasn't itself searched. There: One O lies 0.83 Å from a 6-fold site of Ge, with 2 O at 1.37 to 1.53 Å. A 3-fold site of O is empty, 1.73 Å from the O.", "v_Ge(0) has more of the host's atoms off their sites than at -4, so its further carriers may be held by the rearranged host as much as by the defect.", "v_Ge(-1) has more of the host's atoms off their sites than at -4, so its further carriers may be held by the rearranged host as much as by the defect.", "v_Ge(-4) has a charge correction of 3.1 eV, so its energy is less sure.", "In r²SCAN, at some Fermi levels, the atoms of v_Ge are lower as another defect of charge +1, which isn't counted. There: One O lies 0.68 Å from a 6-fold site of Ge, with 2 O at 1.40 to 1.43 Å. A 3-fold site of O is empty, 1.97 Å from the O. Its largest moments, in μB, are 0.48 on O and 0.29 on O.", "v_Ge(+1) has a state in which atoms of the host have joined or left their sites to take the further holes, which isn't counted. It would lie under the less positive charges for a Fermi level below 1.40 eV.", "v_Ge(+2) has a state in which atoms of the host have joined or left their sites to take the further holes, which isn't counted. It would lie under the less positive charges for a Fermi level below 0.95 eV."]}, "run_times": ["search of many r²SCAN relaxations, four at a time, in the small cell, 14 runs (83 to 84 atoms): 649 to 3,170 s each on 16 vCPUs (AMD EPYC).", "r²SCAN relaxation, in the main cell, 62 runs: 38 to 1,757 s each on 8 vCPUs (AMD EPYC, Intel Xeon).", "HSE06 band edges, in the primitive cell (6 atoms): 9 s on 32 vCPUs (AMD EPYC).", "r²SCAN band edges, in the primitive cell, 2 runs (6 atoms): 5 to 11 s each on 32 vCPUs (AMD EPYC).", "HSE06 relaxation, in the main cell, 66 runs: 5 to 35 s each on one H100.", "r²SCAN relaxation, in the large cell, 6 runs: 5 to 14 s each on one H100.", "PBE0 relaxation, in the main cell, 6 runs: 5 to 9 s each on one H100.", "PBE0 band edges, in the primitive cell (6 atoms): 12 s on 32 vCPUs (AMD EPYC)."]}